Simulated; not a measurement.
{"formula": "NaCd2PuO6", "space_group": "R3", "property": "band gap", "method": {"name": "HSE06, without phonons or spin–orbit coupling", "program": "dft", "known_error": "We have no test on such magnets, and in our tests on four magnetic dioxides of actinides HSE06 missed the measured gap by 0.3 eV on average."}, "notes": ["The least direct gap is taken within one spin.", "HSE06's band edges were sought on its k-mesh, at points where the ground state's bands lie at or near their edges, and where its own levels pointed to a narrower gap. So a place that symmetry doesn't fix is usually taken from those bands, and is only rough.", "Spin–orbit coupling, which is left out, splits a partly filled f shell, and may change this gap markedly.", "Coordinates of k are in the reciprocal axes of the conventional cell.", "The remaining notes are on the crystal's structure and ground state.", "A partly filled 5f shell has several states in r²SCAN, and a calculation can end in one that is up to 0.1 eV per atom above the lowest, with another gap and another ranking of the magnetic orders.", "r²SCAN puts the filled 5f levels of plutonium too high and the empty ones too low, so the real gap may be much wider than r²SCAN's, as it was by 1.5 to 2 eV in our tests of three dioxides.", "r²SCAN can choose the wrong magnetic order, or give one to a crystal that really has none."], "caution": "The crystal's structure or ground state is in some doubt; see the notes after the results.", "structure": {"cell": {"a": 5.64, "c": 14.979}, "sites": [["Na", "3a", 0, 0, 0], ["Cd", "3a", 0, 0, 0.2109], ["Cd", "3a", 0, 0, 0.7219], ["Pu", "3a", 0, 0, 0.5111], ["O", "9b", 0.0121, 0.727, 0.5936], ["O", "9b", 0.0463, 0.3518, 0.1053]], "relaxed_in": "r²SCAN", "starting_structure": "a calculated one from the Alexandria database"}, "values": {"band_gap_eV": 2.85, "gap_type": "indirect", "valence_top_at": "zone-boundary point k = (0.5, 0, 0.5)", "conduction_bottom_at": "zone-boundary point k = (0, 0, 1.5)", "least_direct_gap_eV": 3.0, "least_direct_gap_at": "near k = (0.01, 0, 0.72)", "band_gap_with_spin_orbit_eV": null}, "ground_state": {"method": "r²SCAN", "program": "dft", "energy_above_hull_meV_per_atom": 67, "band_gap_eV": 1.7, "band_gap_with_spin_orbit_eV": 1.44, "magnetic_order": "ferromagnetic", "kind_of_order_is_decided_in_this_method": false}, "notes_on_the_results": {"notes": ["Both edges belong to the majority spin.", "HSE06 with spin–orbit coupling isn't set up here for magnets. The change that the coupling makes in r²SCAN would leave a gap of 2.60 eV, but what it does to this partly filled shell there needn't hold in HSE06.", "The remaining notes are on the crystal's structure and ground state.", "The ground state's moments on plutonium are the spins alone, without the orbital moments that spin–orbit coupling brings. The real moments on plutonium, and their order, may be quite different, or they may vanish.", "The magnetic order is undecided, since the lowest states are too close to rank with confidence."]}, "run_times": {"this_property": ["HSE06 single point with band energies, 2 runs (10 atoms, 4×4×4 k-mesh, bands at 1 k-point, spin-polarised): 1.8 to 1.9 min each on 16 vCPUs (Intel Xeon).", "PBEsol+U single point, 2 runs (10 atoms, 25 k-points, spin-polarised): 8 s each on 4 vCPUs (Intel Xeon).", "PBEsol+U search for the lowest filling of the orbitals (10 atoms, 25 k-points, spin-polarised, light settings): 52 s on 4 vCPUs (Intel Xeon).", "Together these used 63 vCPU-minutes."]}}